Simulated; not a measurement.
{"formula": "Cu3Ni3Te8", "space_group": "R-3m", "property": "magnetic ground state among collinear orders", "method": {"name": "r²SCAN", "program": "dft", "known_error": "On metals of V to Ni other than oxides and halides in our tests, it told rightly whether a magnet has a net moment or is an antiferromagnet in 82 of 96, made strong magnets' net moments 14% too large on average, and gave moments to 13 of 22 that have no magnetic order. Its competing phases and elements may have used any of our builds. Put on one zero, their energies agreed within 0.13 meV per atom in nine of ten, but about one magnetic run in fifty ended in another state."}, "notes": ["The moments are spins alone, and a site's is that within a sphere whose radius is about 0.4 of its atom's shortest bond.", "The values with spin–orbit coupling rest on a further run, with no atom moved and the spins started along c. All the others leave it out.", "The polarisation is averaged over about 0.1 eV.", "Moments that are too large can reverse the polarisation's sign, as they do in iron.", "In our tests r²SCAN made most magnetic metals' net moments too large, a few by over half. A weak moment can be several times too large, and even a large one may not be real."], "caution": "Some of these results are doubtful; see the notes after them.", "values": {"magnetic_order": "ferromagnetic", "kind_of_order_is_decided_in_this_method": false, "net_moment_μB_per_formula_unit": 1.46, "magnetisation_T": 0.053, "site_moments_μB": {"Ni": 0.41}, "spin_polarisation_at_fermi_level_percent": 9, "with_spin_orbit": {"sizes_of_spin_moments_μB": {"Ni": 0.38}, "net_spin_moment_μB_per_formula_unit": 1.41}, "without_it_on_the_same_k_points": {"sizes_of_spin_moments_μB": {"Ni": 0.36}, "net_spin_moment_μB_per_formula_unit": 1.5}, "list_of_orders": [{"order": "parallel spins (0.1 μB on Ni)", "energy_meV_per_magnetic_atom": -4.8}, {"order": "parallel spins (0.2 μB on Ni)", "energy_meV_per_magnetic_atom": 0}, {"order": "spins opposed in 2/3 of the Ni–Ni pairs at 3.85 Å (0.2 μB on Ni)", "energy_meV_per_magnetic_atom": 2.1}, {"order": "no moments", "energy_meV_per_magnetic_atom": 3.8}]}, "structure": {"cell": {"a": 7.681, "c": 18.863}, "sites": [["Cu", "3a", 0, 0, 0], ["Cu", "6c", 0, 0, 0.3758], ["Ni", "9d", 0.5, 0, 0.5], ["Te", "6c", 0, 0, 0.2398], ["Te", "18h", 0.1549, 0.8451, 0.0893]], "relaxed_in": "r²SCAN", "starting_structure": "a calculated one from the Alexandria database"}, "ground_state": {"method": "r²SCAN", "program": "dft", "energy_above_hull_meV_per_atom": 41}, "notes_on_the_results": {"notes": ["By their coarse meshes of k-points, the list's energies can be several meV off.", "The magnetic order is undecided, since the lowest states are too close to rank with confidence. One of them has no moments, and the values are for another. DFT often gives a metal weak moments that the real one lacks, so this one's may not be real.", "This is the lowest state found from seven collinear starts. The list's distances and energies, per Ni, are from rougher runs with fewer k-points, on the structure relaxed from parallel spins. With the two compared states relaxed and with the full k-points, the best other state, which has no moments, lies 1.4 meV per Ni higher."]}}